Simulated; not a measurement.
{"formula": "CsCr5S8", "space_group": "C2/m", "property": "band gap", "method": {"name": "HSE06, without phonons or spin–orbit coupling", "program": "dft", "known_error": "In our tests on 44 magnetic insulators of 3d metals, HSE06 missed the measured gap, mostly an edge of absorption, by 0.7 eV on average, and was usually too wide."}, "notes": ["Whether the gap is direct is judged in the zone of the magnetic cell, which is twice as large as the crystal's primitive cell and folds its bands.", "HSE06 can open a false gap in a magnetic chalcogenide, pnictide or intermetallic compound of V, Cr, Fe, Co or Ni that is really a metal, or make a real gap far too wide: in one of our tests three times the measured one.", "The remaining notes are on the crystal's structure and ground state.", "r²SCAN can choose the wrong magnetic order, or give one to a crystal that really has none."], "caution": "The crystal's structure or ground state is in some doubt; see the notes after the results.", "structure": {"cell": {"a": 18.07, "b": 3.516, "c": 8.819, "beta": 105.23}, "sites": [["Cs", "2a", 0, 0, 0], ["Cr", "2d", 0, 0.5, 0.5], ["Cr", "4i", 0.1617, 0, 0.4847], ["Cr", "4i", 0.2055, 0, 0.833], ["S", "4i", 0.0762, 0, 0.6494], ["S", "4i", 0.2597, 0, 0.3403], ["S", "4i", 0.3269, 0, 0.0164], ["S", "4i", 0.4106, 0, 0.6599]], "relaxed_in": "r²SCAN", "starting_structure": "a measured one from the Crystallography Open Database"}, "values": {"band_gap_eV": 2.07, "gap_type": "direct", "least_direct_gap_eV": 2.07}, "ground_state": {"method": "r²SCAN", "program": "dft", "energy_above_hull_meV_per_atom": 0, "band_gap_eV": 1.27, "magnetic_order": "antiferromagnetic"}, "notes_on_the_results": {"notes": ["The remaining notes are on the crystal's structure and ground state.", "Learned potentials relaxed some other structures of this formula and put them higher, and DFT didn't calculate them, so one may still be lower."]}, "run_times": {"this_property": ["HSE06 single point with band energies (28 atoms, 24 k-points, bands at 5 k-points, spin-polarised): 76 s on 32 vCPUs (AMD EPYC)."]}}